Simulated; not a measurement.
{"formula": "CaSi2O5", "space_group": "C2/c", "property": "a first look at the mean thermal expansion and, from orthorhombic up, each axis's", "method": {"name": "quasi-harmonic phonons in a learned potential, starting from the crystal as relaxed in r²SCAN", "program": "the learned potential PET-OMat", "settings": {"potential": "PET-OMat"}, "run_in": "PET-OMat", "by_quantity": ["bulk modulus: PET-OMat, Reuss's bound at 300 K, on a structure that the potential relaxed and DFT didn't", "Grüneisen parameter: PET-OMat, quasi-harmonic to first order, on a structure that the potential relaxed and DFT didn't, at 300 K", "heat capacity: PET-OMat, quasi-harmonic to first order, at constant pressure, on a structure that the potential relaxed and DFT didn't, at 300 K", "linear thermal expansion: PET-OMat, quasi-harmonic to first order, on a structure that the potential relaxed and DFT didn't, at 300 K; a mean over directions", "mean linear thermal expansion: PET-OMat, quasi-harmonic to first order, on a structure that the potential relaxed and DFT didn't; a mean over directions"], "in_general": "The potential, not DFT, relaxes the crystal, whose phonons are calculated with it pulled and pushed. Grüneisen's relation gives the expansion, at the volume of 0 K. A potential's phonons can change erratically with strain. Which axis expands most is often wrong. The potential gives the forces and stresses. Our own scripts relax the crystal and take its compliance and force constants by finite differences, phonopy interpolates those, and the scripts sum over the modes.", "caveats": ["This first-order formula was chosen here over the full quasi-harmonic one because it matched measured expansions better, and this crystal may have been among those compared."]}, "values": {"mean_linear_thermal_expansion_at_300_K_by_a_learned_potential_in_10⁻⁶/K": 5.8, "mean_linear_thermal_expansion_from_300_to_1000_K_by_a_learned_potential_in_10⁻⁶/K": 7.6, "mean_Grüneisen_parameter_at_300_K_by_a_learned_potential": 1.01, "thermal_pressure_coefficient_at_300_K_by_a_learned_potential_in_MPa/K": 2.64, "Reuss_bulk_modulus_at_300_K_by_a_learned_potential_in_GPa": "150.1 (and 156.6 at 0 K without vibrations)", "heat_capacity_at_constant_pressure_at_300_K_by_a_learned_potential_in_J/(K·mol_of_atoms)": 16.6, "thermal_expansion_along_a_at_300_K_by_a_learned_potential_in_10⁻⁶/K": null, "thermal_expansion_along_b_at_300_K_by_a_learned_potential_in_10⁻⁶/K": null, "thermal_expansion_along_c_at_300_K_by_a_learned_potential_in_10⁻⁶/K": null}, "structure": {"cell": {"a": 6.355, "b": 8.393, "c": 6.561, "beta": 113.35}, "sites": [["Ca", "4e", 0, 0.3286, 0.25], ["Si", "4a", 0, 0, 0], ["Si", "4e", 0, 0.6857, 0.25], ["O", "4e", 0, 0.0593, 0.25], ["O", "8f", 0.0957, 0.2003, 0.6037], ["O", "8f", 0.1977, 0.4332, 0.9129]], "relaxed_in": "r²SCAN", "starting_structure": "a guess that was made from an entry of the Crystallography Open Database, and that a learned potential may have relaxed"}, "notes_on_the_results": {"notes": ["Thermal expansion, quasi-harmonic to first order, in the learned potential PET-OMat, which learned PBE. The potential itself relaxed the crystal, to 10.36 Å³ per atom, and every value here is for that structure, which DFT didn't relax. The phonons are on a dense mesh, with the crystal pulled and pushed a little. This tool gives the axes only where the symmetry is clearly orthorhombic or higher. It leaves out electrons, spins, defects, melting and other changes of phase, and any anharmonicity beyond the modes' shift with strain.", "At 300 K the mean linear coefficient is 5.8 × 10⁻⁶/K. The mean coefficient is 1.5 at 100 K, 4.1 at 200 K, 6.8 at 400 K, 7.4 at 500 K, 8.0 at 700 K, 8.4 at 1000 K and 8.5 at 1300 K, and averages 7.6 from 300 to 1000 K. The modes and the stiffness are kept as at 0 K, so a real crystal's coefficient usually rises further when hot.", "At 300 K the coefficient is the mean Grüneisen parameter, 1.01, times the heat capacity, 2.62 J/(K cm³), over three times the bulk modulus, 151.5 GPa by Reuss's bound, all at the volume that zero-point motion gives at 0 K. The first two multiply to the thermal pressure coefficient, by which the pressure rises at fixed volume: 2.64 MPa/K.", "The lowest third of the modes, at 227 cm⁻¹ on average and with 47% of their kinetic energy on O, have a Grüneisen parameter of 1.05, and add 2.8 × 10⁻⁶/K to the mean coefficient. For the middle third (428 cm⁻¹, 69% on O) those are 0.97 and 2.0, and for the highest (769 cm⁻¹, 71% on O) 0.97 and 1.0.", "Zero-point motion changes the static crystal's volume by +0.90%, and warming to 300 K by a further +0.25%. That takes the bulk modulus from the static crystal's 156.6 GPa to 150.1. The heat capacity at 300 K is 16.5 J/(K·mol of atoms) at constant volume, and 16.6 at constant pressure."]}, "run_times": {"this_calculation": ["The learned potential PET-OMat, relaxation (16 atoms): 9 s on 4 vCPUs (AMD EPYC).", "The learned potential PET-OMat, relaxation, and quasi-harmonic phonons in supercells (16-atom unit cell): 57 s on 4 vCPUs (AMD EPYC).", "Together these used 4.4 vCPU-minutes."]}}